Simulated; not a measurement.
{"formula": "Ba8AuP5", "space_group": "I-4", "property": "orbital make-up of the electronic states", "method": {"name": "r²SCAN+rVV10, with Löwdin's projections of the states", "program": "our DFT code", "known_error": "In our tests on 61 crystals, our DFT code and VASP agreed within 0.05 eV on a centre and 1 point on a share nine times in ten, but another choice of orbitals often changes a share by 10 to 60% of itself, and typically moves a centre by 0.1 eV, or by 0.3 for an early metal's d and 0.7 for a metal's p."}, "notes": ["Our DFT code projects the states on free atoms' orbitals, made orthogonal by Löwdin's method, and our own script averages over energy, so counts and shares are approximate.", "A shell's centre is the mean energy of the middle 80% of its filled states, over all its element's atoms, and its marks are the means around their 10% and 90% points. Its count includes its share of the bonds, so a formally empty shell has one too.", "Energies are from the valence-band top, and states are counted down to −12 eV, or −17 for Ba 5p and P 3p. A shell may have gaps between its marks, so its centre is a mean and needn't be a level. Weight in a distant band can pull a mark far out, and the centre too.", "The shares of the highest filled and the lowest empty state are means over any states that are degenerate with them. Those within 0.3 eV can differ, since a flatter band nearby can outweigh that state.", "The rest of the states lies in shells that aren't named, such as most elements' outer s, or in no orbital, as between the atoms. Most metals' empty p shells aren't projected on, so their neighbours' counts and shares take in part of that weight.", "The empty d shell of Ba is projected on for the shares, and not for the counts.", "The d shell of Ba is wide enough to take in part of the neighbours' states, so its weight in the filled states can be too high.", "These states are calculated without spin–orbit coupling, which would split Au 5d and Ba 5p.", "The remaining notes are on the crystal's structure and ground state.", "The gap in r²SCAN+rVV10 is typically 20 to 30% too narrow, by our tests.", "With spin–orbit coupling a gap in r²SCAN+rVV10 is usually too narrow, so it needn't be nearer the real one than the gap without."], "values": {"filled_shells": {"Ba 5p": {"electrons_per_atom": 6.0, "centre_eV": -12.95, "lower_mark_eV": -13.5, "upper_mark_eV": -12.4}, "Au 5d": {"electrons_per_atom": 9.9, "centre_eV": -4.09, "lower_mark_eV": -4.1, "upper_mark_eV": -4.1}, "P 3p": {"electrons_per_atom": 4.9, "centre_eV": -0.72, "lower_mark_eV": -1.5, "upper_mark_eV": -0.2}}, "shares_within_0.3_eV_of_the_valence_band_top_percent": {"P 3p": 74, "Ba 5d": 19, "the rest": 6}, "shares_within_0.3_eV_of_the_conduction_band_bottom_percent": {"Ba 5d": 70, "P 3p": 7, "the rest": 23}, "shares_of_the_highest_filled_state_percent": {"P 3p": 78, "Ba 5d": 15, "the rest": 6}, "shares_of_the_lowest_empty_state_percent": {"Ba 5d": 78, "P 3p": 1, "the rest": 21}}, "structure": {"cell": {"a": 9.784, "c": 9.695}, "sites": [["Ba", "8g", 0.0666, 0.1879, 0.3138], ["Ba", "8g", 0.0791, 0.3327, 0.9425], ["Au", "2a", 0, 0, 0], ["P", "2c", 0, 0.5, 0.25], ["P", "8g", 0.1307, 0.2548, 0.6254]], "relaxed_in": "r²SCAN+rVV10", "starting_structure": "a calculated one from the Alexandria database"}, "ground_state": {"method": "r²SCAN+rVV10", "program": "our DFT code", "energy_above_hull_meV_per_atom": 0, "magnetic_order": "none"}, "notes_on_the_results": {"notes": ["The highest energy at which Ba 5p holds most of the states is −12.51 eV, and the next band begins 4.00 eV above that."]}, "run_times": {"this_property": ["Our DFT code, r²SCAN+rVV10 single point with density of states, 2 runs (14 atoms, 4×4×4 k-mesh, 8×8×8 k-mesh for the density of states): 59 to 63 s each on 16 vCPUs (AMD EPYC).", "Of these, the runs added for the analysis of the shells (methods run: r²SCAN+rVV10) used 17 vCPU-minutes.", "Of these, the runs added for the analysis of the band edges (methods run: r²SCAN+rVV10) used 16 vCPU-minutes.", "A calculation may also rest on runs that weren't added for it."]}}